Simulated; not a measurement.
{"formula": "Sm2Ru3Sn5", "space_group": "I-43m", "property": "Mössbauer parameters", "of": {"nucleus": "119Sn"}, "method": {"name": "r²SCAN", "program": "our DFT code", "known_error": "In our tests its isomer shifts missed 27 measured ones by 0.12 mm/s on average, and its splittings were typically a quarter off, and too large for tin(II)."}, "notes": ["The parameters are for atoms at rest. Velocities are for the γ ray of 23.87 keV. The splitting has the sign of eQVzz, for the excited level's tabulated quadrupole moment Q of −132 mb (Stone, IAEA, INDC(NDS)-0833, 2021). A site's number counts its element's sites in the structure's order.", "The hyperfine field rests on the calculated magnetic order, leaves out its orbital and dipolar parts, and isn't given as a value. At Sb in Pd₂MnSb it was 15% too large (Phys. Rev. C 13, OSTI 7362589).", "The isomer shift is against CaSnO₃ or SnO₂, from the density at the nucleus by a straight line that is fitted to the measured shifts of 27 sites. How well it ranks similar crystals hasn't been tested. Any hyperfine field from the 4f moments of Sm is left out.", "Spin–orbit coupling is left out, which can move the gradients at and beside Sn. In our tests it moved some heavy elements' by next to nothing, and Bi's in Bi₂Se₃ by over half.", "The gradients are those of the magnetic state, whose order, uneven filling of the orbitals or slight distortion can give a site a gradient or an asymmetry that the structure's symmetry forbids.", "The remaining notes are on the crystal's structure and ground state.", "Sm is calculated as trivalent, with its 4f electrons held in the core, so their moment and levels are left out. Its PAW file is pslibrary's, regenerated with an added f projector that was set by agreement with VASP.", "The ground state's values with spin–orbit coupling are our DFT code's without it, plus the changes that VASP finds in r²SCAN, since our DFT code can't add it with our PAW files that hold 4f electrons in the core."], "caution": "The crystal's structure or ground state is in some doubt; see the notes after the results.", "values": {"sites": {"Sn1": {"isomer_shift_mm_per_s": 1.82, "quadrupole_splitting_mm_per_s": -1.85, "Vzz_1e21_V_per_m2": 22.3, "asymmetry": 0, "Vzz_axis": "along ⟨111⟩ (towards a neighbouring Sm)", "contact_hyperfine_field_T": null}, "Sn2": {"isomer_shift_mm_per_s": 1.85, "quadrupole_splitting_mm_per_s": 0.91, "Vzz_1e21_V_per_m2": -11.0, "asymmetry": 0, "Vzz_axis": "along ⟨100⟩", "contact_hyperfine_field_T": null}}, "mean_isomer_shift_mm_per_s": 1.84}, "structure": {"cell": {"a": 9.502}, "sites": [["Sm", "8c", 0.1999, 0.1999, 0.1999], ["Ru", "12e", 0.3497, 0, 0], ["Sn", "8c", 0.3841, 0.3841, 0.3841], ["Sn", "12d", 0.25, 0.5, 0]], "relaxed_in": "r²SCAN", "starting_structure": "a calculated one from the Open Quantum Materials Database"}, "ground_state": {"method": "r²SCAN", "program": "our DFT code", "energy_above_hull_meV_per_atom": 7, "magnetic_order_without_4f_moments": "ferromagnetic", "kind_of_order_is_decided_in_this_method": false}, "notes_on_the_results": {"notes": ["At Sn1 the calculation gives a contact hyperfine field of +3.9 T, counted as positive along the crystal's net spin moment.", "At Sn2 the calculation gives a contact hyperfine field of +0.7 T, counted as positive along the crystal's net spin moment.", "By Löwdin's projections, Sn1's valence shell holds 1.31 s and 2.73 p electrons, of which the p orbital along the axis of Vzz holds 0.78 electrons, and the two across it 0.98 each on average; Sn2's valence shell holds 1.39 s and 2.63 p electrons, of which the p orbital along the axis of Vzz holds 0.92 electrons, and the two across it 0.85 each on average. These counts move charge from anions to cations, so they compare only between sites with like neighbours, and to about 0.03 electron. In our tests an imbalance of under 0.2 electron followed the gradient poorly. In a few test crystals an s electron was worth about +3.6 mm/s of shift, and a p electron −0.4.", "The remaining notes are on the crystal's structure and ground state.", "Learned potentials relaxed some other structures of this formula and put them higher, and DFT didn't calculate them, so one may still be lower.", "The magnetic order is undecided, since the lowest states are too close to rank with confidence. DFT often gives a metal weak moments, outside its 4f shells, that the real one lacks, so this one's may not be real. In the real crystal, ordered 4f spins can induce such weak moments, and set their order."]}, "run_times": {"this_property": ["Our DFT code, r²SCAN single point with electric field gradients, 2 runs (20 atoms, spin-polarised): 68 s (6×6×6 k-mesh) and 2.0 min (8×8×8 k-mesh) on 16 vCPUs (AMD EPYC).", "Our DFT code, r²SCAN single point (20 atoms, 6×6×6 k-mesh, spin-polarised): 89 s on 16 vCPUs (AMD EPYC).", "Together these used 74 vCPU-minutes."]}}